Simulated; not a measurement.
{"formula": "Ag", "space_group": "Fm-3m", "property": "sound speeds, the Debye temperature, and rough estimates of the thermal conductivity", "method": {"name": "Christoffel's equation for sound, starting from the crystal as relaxed in PBEsol", "program": "dft", "run_in": "PBEsol", "by_quantity": ["Debye temperature, longitudinal speed of sound, transverse speed of sound: PBEsol, from the elastic constants"], "in_general": "The elastic constants, from strained cells in the ground state's own method, give the speeds and the Debye temperature. Cahill's model gives the conductivity of a glass, and Slack's formula a rough one for the crystal, with no scattering calculated and the anharmonicity guessed from Poisson's ratio. In our test on 51 measured crystals, with r²SCAN's elastic constants, Slack's was typically off by a factor of 2.6, either way. The ground state's own program gives the stresses. Our own scripts fit the elastic constants to them, and apply the published formulas."}, "structure": {"cell": {"a": 4.054}, "sites": [["Ag", "4a", 0, 0, 0]], "relaxed_in": "PBEsol", "starting_structure": "a measured one from the Crystallography Open Database"}, "values": {"longitudinal_sound_speed_of_a_polycrystal_in_km/s": 3.93, "shear_sound_speed_of_a_polycrystal_in_km/s": 1.8, "Debye_mean_of_the_sound_speeds_in_km/s": 2.0, "highest_sound_speed_in_any_direction_in_km/s": 4.21, "lowest_sound_speed_in_any_direction_in_km/s": 1.32, "acoustic_impedance_of_a_polycrystal_in_MRayl": 42.3, "Debye_temperature_from_the_elastic_constants_in_K": 233, "least_lattice_thermal_conductivity_at_300_K_by_Cahill's_model_in_W/(m_K)": 0.61, "lattice_thermal_conductivity_at_300_K_by_Slack's_formula_in_W/(m_K)": null}, "notes_on_the_results": {"notes": ["Sound, from the elastic constants by the DFT code's PBEsol: in a polycrystal 3.93 km/s lengthwise and 1.80 in shear, from a bulk modulus of 119 GPa, a shear modulus of 35.0 GPa and a density of 10.76 g/cm³. Its acoustic impedance is 42.3 MRayl.", "The three waves' speeds in km/s are 3.66, 2.23 and 2.23 along a. Over all directions they range from 1.32 to 4.21.", "Debye temperature: 233 K, from a mean speed of 2.00 km/s, which is over the single crystal's directions and weights the slowest waves most.", "Cahill's model gives 0.61 W/(m K) at 300 K for the conductivity that its lattice would have as a glass, which is roughly the least that it could have.", "In PBEsol it is a metal, whose electrons carry and scatter heat, so Slack's estimate is left out."]}, "run_times": {"this_calculation": ["PBEsol relaxation in a fixed cell for the elastic constants, 2 runs (1 atom, 28×28×28 k-mesh, 1 step): 14 to 18 s each on 4 vCPUs (AMD EPYC)."]}}